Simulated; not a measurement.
{"material": "amorphous Dy₀.₆Ga₀.₄O₁.₅ on 4H-SiC", "family": "amorphous insulators on GaN and silicon carbide", "design": {"channel": "4H-SiC", "host": "Dy", "guest": "Ga", "share": 0.4, "nitrogen": 0}, "what": "one periodic stack of amorphous Dy₀.₆Ga₀.₄O₁.₅ and 4H-SiC(0001), with two interfaces", "formula": "Dy24Ga16C120H24O72Si120", "method": "Quenched from the melt with the learned potential PET-MAD, and partly relaxed in r²SCAN (our DFT code) with the channel's inner planes held. The barriers use this stack's line-up, HSE06 edges for the channel, and dielectric-dependent PBE0 edges for the vibrating glass. The channel is two mirrored halves, whose backs are capped with hydrogen and face each other across a gap.", "check_against_measurements": {"summary": "Barriers for holes were compared with 18 photoemission values from three groups, mostly of simple oxides on GaN. A change of insulator within one group's values was 0.63 eV off, against 1.03 eV for predicting no change, but among the metal oxides alone it was hardly better than predicting no change. Barriers for electrons failed the same check (1.6 eV off, no better than no change), and oxynitrides, the interface's own dipole and the other properties are unchecked.", "properties": {"barrier for holes": {"bar": "missed, with an error in a change of 0.63 eV, where 0.5 was allowed and predicting no change gives 1.03", "least_change_taken_as_resolved": "0.65 eV"}}, "failed": {"barrier for electrons": "an error in a change of 1.63 eV, against a bar of 0.50 and 1.60 for predicting no change"}}, "known_limit": "Against 12 measured cases on GaN and SiC, ten of this method's conduction edges were within about 0.8 eV, as often high as low. MgO's was about 3 eV too low, and that of an oxide of Al and Ti 1.5 eV too high. So a change in the barrier for electrons between insulators was no better than predicting none. Where our DFT code holds a lanthanide's 4f shell in the core, it uses pslibrary's PAW files with an added f projector. That projector was set by agreement with VASP, so a repeat in VASP isn't wholly independent.", "caveats": ["The learned potential treated Dy as Y. DFT has Dy with its 4f shell in the core, so the edges leave out any 4f levels.", "By our own rule, a cell is partly crystallised if its cations' strongest Bragg peak is over half a perfect crystal's. Glassy ones have 0.15 to 0.4 of it, and some lie between.", "The hybrid's gaps of these glasses can miss those of real films by about 2 eV either way. Silica's is 9.9 eV against a measured 8.9 (Afanas'ev and Stesmans, 2000), and MgO's barriers on GaN are 2.3 eV for holes and 0.1 for electrons, against a measured 1.2 and 2.8 (Supardan and colleagues, 2019)."], "quench_ps": 13.8, "partly_crystallised": false, "strongest_bragg_peak_of_the_cations": 0.294, "barriers_ev": {"electrons": -0.264, "holes": 2.458}, "r2scan_gap_at_one_k_point_ev": 2.497, "largest_force_left_ev_angstrom": 0.092, "structure_from_learned_potential": {"lattice_angstrom": [[9.228, 5.328, 0.0], [-9.228, 5.328, 0.0], [0.0, 0.0, 44.828]], "sites_fractional": [["Si", 0.0015, 0.503, 0.6144], ["Si", 0.1675, 0.8361, 0.6128], ["Si", 0.001, 0.0009, 0.6108], ["Si", 0.17, 0.3355, 0.6103], ["Si", 0.3341, 0.6725, 0.6115], ["Si", 0.3378, 0.1692, 0.61], ["Si", 0.4973, 0.4992, 0.6104], ["Si", 0.6661, 0.8356, 0.6121], ["Si", 0.5014, 0.0028, 0.6108], ["Si", 0.6671, 0.3322, 0.6126], ["Si", 0.8286, 0.6655, 0.6124], ["Si", 0.8348, 0.1691, 0.6116], ["C", 0.1648, 0.668, 0.5982], ["C", 0.3329, 0.0012, 0.5972], ["C", 0.1688, 0.1677, 0.5972], ["C", 0.3326, 0.5032, 0.597], ["C", 0.5015, 0.8356, 0.5972], ["C", 0.5031, 0.3343, 0.5971], ["C", 0.665, 0.668, 0.5975], ["C", 0.8343, 0.0015, 0.5978], ["C", 0.6693, 0.1694, 0.5973], ["C", 0.834, 0.4998, 0.5992], ["C", 0.9984, 0.8329, 0.5982], ["C", 0.0023, 0.3371, 0.5985], ["Si", 0.1657, 0.6665, 0.5558], ["Si", 0.3329, 0.9998, 0.5552], ["Si", 0.1669, 0.1666, 0.5549], ["Si", 0.3331, 0.5009, 0.555], ["Si", 0.5003, 0.8335, 0.5552], ["Si", 0.501, 0.3333, 0.555], ["Si", 0.6665, 0.6672, 0.5554], ["Si", 0.8331, 0.9999, 0.5554], ["Si", 0.6672, 0.1674, 0.5553], ["Si", 0.8337, 0.4998, 0.556], ["Si", 0.9996, 0.833, 0.5557], ["Si", 0.0004, 0.3347, 0.5556], ["C", 0.1667, 0.5, 0.5412], ["C", 0.3333, 0.8333, 0.5412], ["C", 0.1667, 1.0, 0.5412], ["C", 0.3333, 0.3333, 0.5412], ["C", 0.5, 0.6667, 0.5412], ["C", 0.5, 0.1667, 0.5412], ["C", 0.6667, 0.5, 0.5412], ["C", 0.8333, 0.8333, 0.5412], ["C", 0.6667, 1.0, 0.5412], ["C", 0.8333, 0.3333, 0.5412], ["C", 0.0, 0.6667, 0.5412], ["C", 0.0, 0.1667, 0.5412], ["Si", 0.1667, 0.5, 0.499], ["Si", 0.3333, 0.8333, 0.499], ["Si", 0.1667, 1.0, 0.499], ["Si", 0.3333, 0.3333, 0.499], ["Si", 0.5, 0.6667, 0.499], ["Si", 0.5, 0.1667, 0.499], ["Si", 0.6667, 0.5, 0.499], ["Si", 0.8333, 0.8333, 0.499], ["Si", 0.6667, 1.0, 0.499], ["Si", 0.8333, 0.3333, 0.499], ["Si", 0.0, 0.6667, 0.499], ["Si", 0.0, 0.1667, 0.499], ["C", 0.1667, 0.6667, 0.4849], ["C", 0.3333, 0.0, 0.4849], ["C", 0.1667, 0.1667, 0.4849], ["C", 0.3333, 0.5, 0.4849], ["C", 0.5, 0.8333, 0.4849], ["C", 0.5, 0.3333, 0.4849], ["C", 0.6667, 0.6667, 0.4849], ["C", 0.8333, 0.0, 0.4849], ["C", 0.6667, 0.1667, 0.4849], ["C", 0.8333, 0.5, 0.4849], ["C", 0.0, 0.8333, 0.4849], ["C", 0.0, 0.3333, 0.4849], ["Si", 0.1667, 0.6667, 0.4428], ["Si", 0.3333, 0.0, 0.4428], ["Si", 0.1667, 0.1667, 0.4428], ["Si", 0.3333, 0.5, 0.4428], ["Si", 0.5, 0.8333, 0.4428], ["Si", 0.5, 0.3333, 0.4428], ["Si", 0.6667, 0.6667, 0.4428], ["Si", 0.8333, 0.0, 0.4428], ["Si", 0.6667, 0.1667, 0.4428], ["Si", 0.8333, 0.5, 0.4428], ["Si", 0.0, 0.8333, 0.4428], ["Si", 0.0, 0.3333, 0.4428], ["C", 1.0, 0.5, 0.4289], ["C", 0.1667, 0.8333, 0.4289], ["C", 0.0, 0.0, 0.4289], ["C", 0.1667, 0.3333, 0.4289], ["C", 0.3333, 0.6667, 0.4289], ["C", 0.3333, 0.1667, 0.4289], ["C", 0.5, 0.5, 0.4289], ["C", 0.6667, 0.8333, 0.4289], ["C", 0.5, 1.0, 0.4289], ["C", 0.6667, 0.3333, 0.4289], ["C", 0.8333, 0.6667, 0.4289], ["C", 0.8333, 0.1667, 0.4289], ["Si", 1.0, 0.5, 0.3866], ["Si", 0.1667, 0.8333, 0.3866], ["Si", 0.0, 0.0, 0.3866], ["Si", 0.1667, 0.3333, 0.3866], ["Si", 0.3333, 0.6667, 0.3866], ["Si", 0.3333, 0.1667, 0.3866], ["Si", 0.5, 0.5, 0.3866], ["Si", 0.6667, 0.8333, 0.3866], ["Si", 0.5, 1.0, 0.3866], ["Si", 0.6667, 0.3333, 0.3866], ["Si", 0.8333, 0.6667, 0.3866], ["Si", 0.8333, 0.1667, 0.3866], ["C", 0.1667, 0.6667, 0.3726], ["C", 0.3333, 0.0, 0.3726], ["C", 0.1667, 0.1667, 0.3726], ["C", 0.3333, 0.5, 0.3726], ["C", 0.5, 0.8333, 0.3726], ["C", 0.5, 0.3333, 0.3726], ["C", 0.6667, 0.6667, 0.3726], ["C", 0.8333, 0.0, 0.3726], ["C", 0.6667, 0.1667, 0.3726], ["C", 0.8333, 0.5, 0.3726], ["C", 0.0, 0.8333, 0.3726], ["C", 0.0, 0.3333, 0.3726], ["H", 0.1667, 0.6667, 0.3487], ["H", 0.3333, 0.0, 0.3487], ["H", 0.1667, 0.1667, 0.3487], ["H", 0.3333, 0.5, 0.3487], ["H", 0.5, 0.8333, 0.3487], ["H", 0.5, 0.3333, 0.3487], ["H", 0.6667, 0.6667, 0.3487], ["H", 0.8333, 0.0, 0.3487], ["H", 0.6667, 0.1667, 0.3487], ["H", 0.8333, 0.5, 0.3487], ["H", 0.0, 0.8333, 0.3487], ["H", 0.0, 0.3333, 0.3487], ["Si", 0.0037, 0.5046, 0.0004], ["Si", 0.1661, 0.8361, 0.9985], ["Si", 0.0014, 0.0053, 0.9997], ["Si", 0.1694, 0.3396, 0.0005], ["Si", 0.3338, 0.6702, 0.0013], ["Si", 0.337, 0.1697, 0.0017], ["Si", 0.502, 0.5021, 0.0009], ["Si", 0.6701, 0.8411, 0.9989], ["Si", 0.4997, 0.0037, 0.9982], ["Si", 0.6687, 0.3366, 0.0008], ["Si", 0.8348, 0.6692, 0.998], ["Si", 0.8367, 0.1728, 0.9998], ["C", 0.1679, 0.6718, 0.0143], ["C", 0.3328, 0.0008, 0.0137], ["C", 0.1681, 0.1702, 0.014], ["C", 0.3362, 0.5036, 0.0145], ["C", 0.5026, 0.8381, 0.0134], ["C", 0.5025, 0.3365, 0.0148], ["C", 0.6694, 0.6716, 0.013], ["C", 0.8358, 0.0047, 0.0135], ["C", 0.6677, 0.1691, 0.0136], ["C", 0.8353, 0.5044, 0.0137], ["C", 0.9994, 0.8365, 0.0126], ["C", 0.0026, 0.3376, 0.0144], ["Si", 0.1668, 0.6679, 0.0562], ["Si", 0.3331, 0.9995, 0.0559], ["Si", 0.1665, 0.1669, 0.0563], ["Si", 0.3338, 0.5005, 0.0565], ["Si", 0.5008, 0.8346, 0.0558], ["Si", 0.5005, 0.3338, 0.0566], ["Si", 0.6675, 0.6678, 0.0557], ["Si", 0.8336, 0.0006, 0.0559], ["Si", 0.6667, 0.1668, 0.0559], ["Si", 0.8337, 0.501, 0.056], ["Si", 0.9997, 0.8336, 0.0555], ["Si", 0.0003, 0.334, 0.0563], ["C", 0.1667, 0.5, 0.0701], ["C", 0.3333, 0.8333, 0.0701], ["C", 0.1667, 1.0, 0.0701], ["C", 0.3333, 0.3333, 0.0701], ["C", 0.5, 0.6667, 0.0701], ["C", 0.5, 0.1667, 0.0701], ["C", 0.6667, 0.5, 0.0701], ["C", 0.8333, 0.8333, 0.0701], ["C", 0.6667, 1.0, 0.0701], ["C", 0.8333, 0.3333, 0.0701], ["C", 0.0, 0.6667, 0.0701], ["C", 0.0, 0.1667, 0.0701], ["Si", 0.1667, 0.5, 0.1123], ["Si", 0.3333, 0.8333, 0.1123], ["Si", 0.1667, 1.0, 0.1123], ["Si", 0.3333, 0.3333, 0.1123], ["Si", 0.5, 0.6667, 0.1123], ["Si", 0.5, 0.1667, 0.1123], ["Si", 0.6667, 0.5, 0.1123], ["Si", 0.8333, 0.8333, 0.1123], ["Si", 0.6667, 1.0, 0.1123], ["Si", 0.8333, 0.3333, 0.1123], ["Si", 0.0, 0.6667, 0.1123], ["Si", 0.0, 0.1667, 0.1123], ["C", 0.1667, 0.6667, 0.1264], ["C", 0.3333, 0.0, 0.1264], ["C", 0.1667, 0.1667, 0.1264], ["C", 0.3333, 0.5, 0.1264], ["C", 0.5, 0.8333, 0.1264], ["C", 0.5, 0.3333, 0.1264], ["C", 0.6667, 0.6667, 0.1264], ["C", 0.8333, 0.0, 0.1264], ["C", 0.6667, 0.1667, 0.1264], ["C", 0.8333, 0.5, 0.1264], ["C", 0.0, 0.8333, 0.1264], ["C", 0.0, 0.3333, 0.1264], ["Si", 0.1667, 0.6667, 0.1685], ["Si", 0.3333, 0.0, 0.1685], ["Si", 0.1667, 0.1667, 0.1685], ["Si", 0.3333, 0.5, 0.1685], ["Si", 0.5, 0.8333, 0.1685], ["Si", 0.5, 0.3333, 0.1685], ["Si", 0.6667, 0.6667, 0.1685], ["Si", 0.8333, 0.0, 0.1685], ["Si", 0.6667, 0.1667, 0.1685], ["Si", 0.8333, 0.5, 0.1685], ["Si", 0.0, 0.8333, 0.1685], ["Si", 0.0, 0.3333, 0.1685], ["C", 1.0, 0.5, 0.1824], ["C", 0.1667, 0.8333, 0.1824], ["C", 0.0, 0.0, 0.1824], ["C", 0.1667, 0.3333, 0.1824], ["C", 0.3333, 0.6667, 0.1824], ["C", 0.3333, 0.1667, 0.1824], ["C", 0.5, 0.5, 0.1824], ["C", 0.6667, 0.8333, 0.1824], ["C", 0.5, 1.0, 0.1824], ["C", 0.6667, 0.3333, 0.1824], ["C", 0.8333, 0.6667, 0.1824], ["C", 0.8333, 0.1667, 0.1824], ["Si", 1.0, 0.5, 0.2247], ["Si", 0.1667, 0.8333, 0.2247], ["Si", 0.0, 0.0, 0.2247], ["Si", 0.1667, 0.3333, 0.2247], ["Si", 0.3333, 0.6667, 0.2247], ["Si", 0.3333, 0.1667, 0.2247], ["Si", 0.5, 0.5, 0.2247], ["Si", 0.6667, 0.8333, 0.2247], ["Si", 0.5, 1.0, 0.2247], ["Si", 0.6667, 0.3333, 0.2247], ["Si", 0.8333, 0.6667, 0.2247], ["Si", 0.8333, 0.1667, 0.2247], ["C", 0.1667, 0.6667, 0.2387], ["C", 0.3333, 0.0, 0.2387], ["C", 0.1667, 0.1667, 0.2387], ["C", 0.3333, 0.5, 0.2387], ["C", 0.5, 0.8333, 0.2387], ["C", 0.5, 0.3333, 0.2387], ["C", 0.6667, 0.6667, 0.2387], ["C", 0.8333, 0.0, 0.2387], ["C", 0.6667, 0.1667, 0.2387], ["C", 0.8333, 0.5, 0.2387], ["C", 0.0, 0.8333, 0.2387], ["C", 0.0, 0.3333, 0.2387], ["H", 0.1667, 0.6667, 0.2626], ["H", 0.3333, 0.0, 0.2626], ["H", 0.1667, 0.1667, 0.2626], ["H", 0.3333, 0.5, 0.2626], ["H", 0.5, 0.8333, 0.2626], ["H", 0.5, 0.3333, 0.2626], ["H", 0.6667, 0.6667, 0.2626], ["H", 0.8333, 0.0, 0.2626], ["H", 0.6667, 0.1667, 0.2626], ["H", 0.8333, 0.5, 0.2626], ["H", 0.0, 0.8333, 0.2626], ["H", 0.0, 0.3333, 0.2626], ["O", 0.0126, 0.0158, 0.6483], ["O", 0.958, 0.2404, 0.9004], ["Dy", 0.1045, 0.9714, 0.7999], ["Dy", 0.6026, 0.641, 0.6782], ["O", 0.5795, 0.3424, 0.7581], ["Dy", 0.9628, 0.4235, 0.8615], ["O", 0.5088, 0.5026, 0.9639], ["Ga", 0.9414, 0.372, 0.7625], ["O", 0.5135, 0.4511, 0.8057], ["O", 0.9145, 0.9517, 0.893], ["O", 0.4103, 0.6475, 0.7012], ["Ga", 0.5013, 0.2654, 0.6753], ["O", 0.8288, 0.8079, 0.6972], ["O", 0.0025, 0.4998, 0.6526], ["O", 0.6848, 0.6639, 0.751], ["O", 0.8442, 0.1803, 0.9636], ["O", 0.3098, 0.4243, 0.7587], ["O", 0.3408, 0.1826, 0.6479], ["O", 0.3652, 0.6961, 0.9034], ["Dy", 0.3156, 0.4696, 0.8199], ["O", 0.6503, 0.9197, 0.8776], ["O", 0.4597, 0.131, 0.8137], ["O", 0.6757, 0.1366, 0.9127], ["O", 0.9088, 0.7474, 0.7974], ["O", 0.6857, 0.114, 0.7844], ["Dy", 0.8208, 0.3018, 0.6851], ["O", 0.3737, 0.8396, 0.8455], ["Dy", 0.6502, 0.698, 0.8013], ["Dy", 0.1031, 0.188, 0.8735], ["Ga", 0.4161, 0.3415, 0.7713], ["O", 0.6318, 0.3775, 0.9104], ["O", 0.9865, 0.5259, 0.9038], ["O", 0.8166, 0.6593, 0.6487], ["Dy", 0.3536, 0.6496, 0.7475], ["O", 0.0272, 0.8968, 0.749], ["O", 0.9666, 0.0588, 0.8329], ["O", 0.0575, 0.6611, 0.8449], ["Dy", 0.2724, 0.0124, 0.7336], ["Dy", 0.6708, 0.3132, 0.8024], ["O", 0.7745, 0.2015, 0.842], ["O", 0.1692, 0.1257, 0.705], ["Ga", 0.6854, 0.0659, 0.7411], ["Ga", 0.377, 0.1465, 0.848], ["O", 0.9861, 0.2457, 0.7836], ["Dy", 0.0943, 0.22, 0.7408], ["Dy", 0.8043, 0.0344, 0.9251], ["O", 0.6704, 0.84, 0.6491], ["O", 0.7698, 0.7147, 0.8485], ["Dy", 0.1769, 0.6687, 0.9311], ["Ga", 0.2064, 0.8294, 0.8613], ["Dy", 0.501, 0.6766, 0.9366], ["Ga", 0.1769, 0.1686, 0.6659], ["Ga", 0.8884, 0.645, 0.8317], ["Ga", 0.188, 0.1933, 0.948], ["Dy", 0.5923, 0.4948, 0.8702], ["Dy", 0.1951, 0.5018, 0.6777], ["Dy", 0.457, 0.9231, 0.7975], ["O", 0.8418, 0.0157, 0.7391], ["Ga", 0.4606, 0.7598, 0.8679], ["O", 0.1659, 0.8383, 0.6489], ["Dy", 0.476, 0.1468, 0.9279], ["O", 0.4881, 0.9084, 0.7461], ["O", 0.5001, 0.0098, 0.6461], ["O", 0.6761, 0.8535, 0.9619], ["O", 0.7011, 0.9115, 0.8183], ["O", 0.1531, 0.8296, 0.9619], ["O", 0.353, 0.3028, 0.8564], ["O", 0.339, 0.177, 0.9649], ["O", 0.4309, 0.6863, 0.7935], ["O", 0.5711, 0.4338, 0.699], ["O", 0.1895, 0.9844, 0.8457], ["Dy", 0.43, 0.8956, 0.6854], ["O", 0.6674, 0.344, 0.964], ["O", 0.6625, 0.3225, 0.6502], ["O", 0.2486, 0.1579, 0.7703], ["O", 0.332, 0.6796, 0.6478], ["O", 0.8405, 0.1725, 0.648], ["O", 0.2004, 0.1234, 0.9125], ["O", 0.8752, 0.5712, 0.7197], ["O", 0.7973, 0.2727, 0.7349], ["O", 0.4845, 0.4855, 0.6461], ["O", 0.4416, 0.1107, 0.7004], ["O", 0.1772, 0.3413, 0.9638], ["Ga", 0.6656, 0.5127, 0.9404], ["O", 0.6719, 0.05, 0.6981], ["Dy", 0.027, 0.8768, 0.9249], ["Ga", 0.8067, 0.9043, 0.8559], ["O", 0.1792, 0.3293, 0.6477], ["O", 0.1328, 0.386, 0.8483], ["O", 0.1951, 0.7989, 0.7123], ["O", 0.4926, 0.0104, 0.9624], ["O", 0.0242, 0.2926, 0.6998], ["Dy", 0.9929, 0.7365, 0.6814], ["Dy", 0.8467, 0.3507, 0.9323], ["Dy", 0.0328, 0.6831, 0.7587], ["O", 0.7572, 0.4564, 0.844], ["O", 0.8314, 0.6651, 0.9605], ["O", 0.233, 0.8709, 0.7799], ["O", 0.4825, 0.6174, 0.8506], ["O", 0.1794, 0.8385, 0.9012], ["O", 0.0088, 0.5063, 0.9642], ["Dy", 0.839, 0.0111, 0.6802], ["O", 0.6421, 0.6287, 0.9106], ["Ga", 0.8343, 0.1111, 0.81], ["O", 0.4737, 0.107, 0.8771], ["Ga", 0.687, 0.4951, 0.7327], ["Ga", 0.8413, 0.8411, 0.7377], ["Ga", 0.6413, 0.0966, 0.8721], ["O", 0.8925, 0.4797, 0.7868], ["O", 0.1163, 0.5265, 0.7478], ["O", 0.3293, 0.6642, 0.9651], ["O", 0.0108, 0.0202, 0.9619]]}, "structure_after_r2scan": {"lattice_angstrom": [[9.228, 5.328, 0.0], [-9.228, 5.328, 0.0], [0.0, 0.0, 44.828]], "sites_fractional": [["Si", 0.0001, 0.5001, 0.6142], ["Si", 0.1653, 0.8332, 0.6126], ["Si", 0.9999, 0.9986, 0.6105], ["Si", 0.1687, 0.3322, 0.6102], ["Si", 0.3325, 0.6697, 0.6114], ["Si", 0.3362, 0.1665, 0.6099], ["Si", 0.4956, 0.497, 0.6102], ["Si", 0.6643, 0.8316, 0.6122], ["Si", 0.4995, 0.9998, 0.6109], ["Si", 0.6657, 0.3288, 0.6127], ["Si", 0.8269, 0.6622, 0.612], ["Si", 0.8328, 0.1652, 0.6118], ["C", 0.1637, 0.6657, 0.5982], ["C", 0.3316, 0.9988, 0.5973], ["C", 0.1678, 0.1654, 0.597], ["C", 0.3309, 0.5007, 0.5969], ["C", 0.5001, 0.8331, 0.5974], ["C", 0.5019, 0.3321, 0.5973], ["C", 0.6637, 0.6653, 0.5974], ["C", 0.8325, 0.9985, 0.5979], ["C", 0.6677, 0.1663, 0.5974], ["C", 0.8328, 0.4969, 0.5991], ["C", 0.9969, 0.8306, 0.598], ["C", 0.0007, 0.3339, 0.5987], ["Si", 0.1655, 0.666, 0.5558], ["Si", 0.3327, 0.9994, 0.5552], ["Si", 0.1669, 0.1663, 0.5548], ["Si", 0.3327, 0.5005, 0.555], ["Si", 0.5002, 0.8331, 0.5554], ["Si", 0.501, 0.3329, 0.5551], ["Si", 0.6662, 0.6668, 0.5553], ["Si", 0.8326, 0.9992, 0.5554], ["Si", 0.667, 0.1668, 0.5554], ["Si", 0.8335, 0.4991, 0.556], ["Si", 0.9992, 0.8325, 0.5556], ["Si", 0.0001, 0.3342, 0.5557], ["C", 0.1667, 0.5, 0.5412], ["C", 0.3333, 0.8333, 0.5412], ["C", 0.1667, 1.0, 0.5412], ["C", 0.3333, 0.3333, 0.5412], ["C", 0.5, 0.6667, 0.5412], ["C", 0.5, 0.1667, 0.5412], ["C", 0.6667, 0.5, 0.5412], ["C", 0.8333, 0.8333, 0.5412], ["C", 0.6667, 1.0, 0.5412], ["C", 0.8333, 0.3333, 0.5412], ["C", 0.0, 0.6667, 0.5412], ["C", 0.0, 0.1667, 0.5412], ["Si", 0.1667, 0.5, 0.499], ["Si", 0.3333, 0.8333, 0.499], ["Si", 0.1667, 1.0, 0.499], ["Si", 0.3333, 0.3333, 0.499], ["Si", 0.5, 0.6667, 0.499], ["Si", 0.5, 0.1667, 0.499], ["Si", 0.6667, 0.5, 0.499], ["Si", 0.8333, 0.8333, 0.499], ["Si", 0.6667, 1.0, 0.499], ["Si", 0.8333, 0.3333, 0.499], ["Si", 0.0, 0.6667, 0.499], ["Si", 0.0, 0.1667, 0.499], ["C", 0.1667, 0.6667, 0.4849], ["C", 0.3333, 0.0, 0.4849], ["C", 0.1667, 0.1667, 0.4849], ["C", 0.3333, 0.5, 0.4849], ["C", 0.5, 0.8333, 0.4849], ["C", 0.5, 0.3333, 0.4849], ["C", 0.6667, 0.6667, 0.4849], ["C", 0.8333, 0.0, 0.4849], ["C", 0.6667, 0.1667, 0.4849], ["C", 0.8333, 0.5, 0.4849], ["C", 0.0, 0.8333, 0.4849], ["C", 0.0, 0.3333, 0.4849], ["Si", 0.1667, 0.6667, 0.4428], ["Si", 0.3333, 0.0, 0.4428], ["Si", 0.1667, 0.1667, 0.4428], ["Si", 0.3333, 0.5, 0.4428], ["Si", 0.5, 0.8333, 0.4428], ["Si", 0.5, 0.3333, 0.4428], ["Si", 0.6667, 0.6667, 0.4428], ["Si", 0.8333, 0.0, 0.4428], ["Si", 0.6667, 0.1667, 0.4428], ["Si", 0.8333, 0.5, 0.4428], ["Si", 0.0, 0.8333, 0.4428], ["Si", 0.0, 0.3333, 0.4428], ["C", 1.0, 0.5, 0.4289], ["C", 0.1667, 0.8333, 0.4289], ["C", 0.0, 0.0, 0.4289], ["C", 0.1667, 0.3333, 0.4289], ["C", 0.3333, 0.6667, 0.4289], ["C", 0.3333, 0.1667, 0.4289], ["C", 0.5, 0.5, 0.4289], ["C", 0.6667, 0.8333, 0.4289], ["C", 0.5, 1.0, 0.4289], ["C", 0.6667, 0.3333, 0.4289], ["C", 0.8333, 0.6667, 0.4289], ["C", 0.8333, 0.1667, 0.4289], ["Si", 1.0, 0.5, 0.3866], ["Si", 0.1667, 0.8333, 0.3866], ["Si", 0.0, 0.0, 0.3866], ["Si", 0.1667, 0.3333, 0.3866], ["Si", 0.3333, 0.6667, 0.3866], ["Si", 0.3333, 0.1667, 0.3866], ["Si", 0.5, 0.5, 0.3866], ["Si", 0.6667, 0.8333, 0.3866], ["Si", 0.5, 1.0, 0.3866], ["Si", 0.6667, 0.3333, 0.3866], ["Si", 0.8333, 0.6667, 0.3866], ["Si", 0.8333, 0.1667, 0.3866], ["C", 0.1667, 0.6667, 0.3726], ["C", 0.3333, 0.0, 0.3726], ["C", 0.1667, 0.1667, 0.3726], ["C", 0.3333, 0.5, 0.3726], ["C", 0.5, 0.8333, 0.3726], ["C", 0.5, 0.3333, 0.3726], ["C", 0.6667, 0.6667, 0.3726], ["C", 0.8333, 0.0, 0.3726], ["C", 0.6667, 0.1667, 0.3726], ["C", 0.8333, 0.5, 0.3726], ["C", 0.0, 0.8333, 0.3726], ["C", 0.0, 0.3333, 0.3726], ["H", 0.1667, 0.6667, 0.3487], ["H", 0.3333, 0.0, 0.3487], ["H", 0.1667, 0.1667, 0.3487], ["H", 0.3333, 0.5, 0.3487], ["H", 0.5, 0.8333, 0.3487], ["H", 0.5, 0.3333, 0.3487], ["H", 0.6667, 0.6667, 0.3487], ["H", 0.8333, 0.0, 0.3487], ["H", 0.6667, 0.1667, 0.3487], ["H", 0.8333, 0.5, 0.3487], ["H", 0.0, 0.8333, 0.3487], ["H", 0.0, 0.3333, 0.3487], ["Si", 0.0015, 0.5007, 0.0003], ["Si", 0.1653, 0.8326, 0.9983], ["Si", 0.9996, 0.0014, 0.9997], ["Si", 0.1681, 0.3362, 0.0], ["Si", 0.3327, 0.6669, 0.001], ["Si", 0.336, 0.1669, 0.0014], ["Si", 0.5002, 0.4989, 0.0008], ["Si", 0.6686, 0.8376, 0.999], ["Si", 0.4987, 0.0004, 0.9982], ["Si", 0.6671, 0.3331, 0.0008], ["Si", 0.8327, 0.6653, 0.9978], ["Si", 0.8354, 0.1691, 0.9998], ["C", 0.1667, 0.6685, 0.014], ["C", 0.3319, 0.9984, 0.0135], ["C", 0.1671, 0.1672, 0.0137], ["C", 0.3345, 0.5004, 0.0142], ["C", 0.5012, 0.835, 0.0133], ["C", 0.5012, 0.3338, 0.0147], ["C", 0.668, 0.6686, 0.0128], ["C", 0.8346, 0.0016, 0.0134], ["C", 0.6669, 0.1663, 0.0135], ["C", 0.8339, 0.5015, 0.0136], ["C", 0.9983, 0.8332, 0.0123], ["C", 0.0015, 0.3345, 0.0141], ["Si", 0.1666, 0.6673, 0.056], ["Si", 0.3328, 0.999, 0.0558], ["Si", 0.1663, 0.1665, 0.0561], ["Si", 0.3334, 0.4998, 0.0563], ["Si", 0.5004, 0.8339, 0.0557], ["Si", 0.5002, 0.3333, 0.0565], ["Si", 0.6672, 0.6672, 0.0556], ["Si", 0.8333, 0.0, 0.0559], ["Si", 0.6665, 0.1663, 0.0558], ["Si", 0.8334, 0.5005, 0.0559], ["Si", 0.9993, 0.8329, 0.0554], ["Si", 0.0003, 0.3335, 0.0561], ["C", 0.1667, 0.5, 0.0701], ["C", 0.3333, 0.8333, 0.0701], ["C", 0.1667, 1.0, 0.0701], ["C", 0.3333, 0.3333, 0.0701], ["C", 0.5, 0.6667, 0.0701], ["C", 0.5, 0.1667, 0.0701], ["C", 0.6667, 0.5, 0.0701], ["C", 0.8333, 0.8333, 0.0701], ["C", 0.6667, 1.0, 0.0701], ["C", 0.8333, 0.3333, 0.0701], ["C", 0.0, 0.6667, 0.0701], ["C", 0.0, 0.1667, 0.0701], ["Si", 0.1667, 0.5, 0.1123], ["Si", 0.3333, 0.8333, 0.1123], ["Si", 0.1667, 1.0, 0.1123], ["Si", 0.3333, 0.3333, 0.1123], ["Si", 0.5, 0.6667, 0.1123], ["Si", 0.5, 0.1667, 0.1123], ["Si", 0.6667, 0.5, 0.1123], ["Si", 0.8333, 0.8333, 0.1123], ["Si", 0.6667, 1.0, 0.1123], ["Si", 0.8333, 0.3333, 0.1123], ["Si", 0.0, 0.6667, 0.1123], ["Si", 0.0, 0.1667, 0.1123], ["C", 0.1667, 0.6667, 0.1264], ["C", 0.3333, 0.0, 0.1264], ["C", 0.1667, 0.1667, 0.1264], ["C", 0.3333, 0.5, 0.1264], ["C", 0.5, 0.8333, 0.1264], ["C", 0.5, 0.3333, 0.1264], ["C", 0.6667, 0.6667, 0.1264], ["C", 0.8333, 0.0, 0.1264], ["C", 0.6667, 0.1667, 0.1264], ["C", 0.8333, 0.5, 0.1264], ["C", 0.0, 0.8333, 0.1264], ["C", 0.0, 0.3333, 0.1264], ["Si", 0.1667, 0.6667, 0.1685], ["Si", 0.3333, 0.0, 0.1685], ["Si", 0.1667, 0.1667, 0.1685], ["Si", 0.3333, 0.5, 0.1685], ["Si", 0.5, 0.8333, 0.1685], ["Si", 0.5, 0.3333, 0.1685], ["Si", 0.6667, 0.6667, 0.1685], ["Si", 0.8333, 0.0, 0.1685], ["Si", 0.6667, 0.1667, 0.1685], ["Si", 0.8333, 0.5, 0.1685], ["Si", 0.0, 0.8333, 0.1685], ["Si", 0.0, 0.3333, 0.1685], ["C", 1.0, 0.5, 0.1824], ["C", 0.1667, 0.8333, 0.1824], ["C", 0.0, 0.0, 0.1824], ["C", 0.1667, 0.3333, 0.1824], ["C", 0.3333, 0.6667, 0.1824], ["C", 0.3333, 0.1667, 0.1824], ["C", 0.5, 0.5, 0.1824], ["C", 0.6667, 0.8333, 0.1824], ["C", 0.5, 1.0, 0.1824], ["C", 0.6667, 0.3333, 0.1824], ["C", 0.8333, 0.6667, 0.1824], ["C", 0.8333, 0.1667, 0.1824], ["Si", 1.0, 0.5, 0.2247], ["Si", 0.1667, 0.8333, 0.2247], ["Si", 0.0, 0.0, 0.2247], ["Si", 0.1667, 0.3333, 0.2247], ["Si", 0.3333, 0.6667, 0.2247], ["Si", 0.3333, 0.1667, 0.2247], ["Si", 0.5, 0.5, 0.2247], ["Si", 0.6667, 0.8333, 0.2247], ["Si", 0.5, 1.0, 0.2247], ["Si", 0.6667, 0.3333, 0.2247], ["Si", 0.8333, 0.6667, 0.2247], ["Si", 0.8333, 0.1667, 0.2247], ["C", 0.1667, 0.6667, 0.2387], ["C", 0.3333, 0.0, 0.2387], ["C", 0.1667, 0.1667, 0.2387], ["C", 0.3333, 0.5, 0.2387], ["C", 0.5, 0.8333, 0.2387], ["C", 0.5, 0.3333, 0.2387], ["C", 0.6667, 0.6667, 0.2387], ["C", 0.8333, 0.0, 0.2387], ["C", 0.6667, 0.1667, 0.2387], ["C", 0.8333, 0.5, 0.2387], ["C", 0.0, 0.8333, 0.2387], ["C", 0.0, 0.3333, 0.2387], ["H", 0.1667, 0.6667, 0.2626], ["H", 0.3333, 0.0, 0.2626], ["H", 0.1667, 0.1667, 0.2626], ["H", 0.3333, 0.5, 0.2626], ["H", 0.5, 0.8333, 0.2626], ["H", 0.5, 0.3333, 0.2626], ["H", 0.6667, 0.6667, 0.2626], ["H", 0.8333, 0.0, 0.2626], ["H", 0.6667, 0.1667, 0.2626], ["H", 0.8333, 0.5, 0.2626], ["H", 0.0, 0.8333, 0.2626], ["H", 0.0, 0.3333, 0.2626], ["O", 0.011, 0.0131, 0.6478], ["O", 0.9553, 0.2247, 0.8995], ["Dy", 0.1009, 0.9474, 0.7989], ["Dy", 0.6033, 0.629, 0.6787], ["O", 0.5727, 0.3211, 0.7576], ["Dy", 0.9557, 0.3988, 0.8619], ["O", 0.5054, 0.4978, 0.9636], ["Ga", 0.9333, 0.349, 0.7636], ["O", 0.504, 0.4281, 0.8047], ["O", 0.9063, 0.9332, 0.8929], ["O", 0.4102, 0.6354, 0.701], ["Ga", 0.497, 0.2449, 0.675], ["O", 0.8316, 0.7953, 0.6966], ["O", 0.0015, 0.4971, 0.6528], ["O", 0.6826, 0.6444, 0.7503], ["O", 0.8424, 0.1734, 0.9634], ["O", 0.3046, 0.4051, 0.757], ["O", 0.3379, 0.1774, 0.648], ["O", 0.3548, 0.6737, 0.903], ["Dy", 0.3087, 0.4483, 0.8191], ["O", 0.6394, 0.8977, 0.8781], ["O", 0.4489, 0.1054, 0.8134], ["O", 0.6734, 0.124, 0.9124], ["O", 0.9041, 0.7259, 0.7972], ["O", 0.6791, 0.095, 0.7846], ["Dy", 0.8189, 0.2898, 0.6855], ["O", 0.3625, 0.8138, 0.845], ["Dy", 0.6417, 0.6751, 0.8007], ["Dy", 0.0952, 0.1671, 0.8729], ["Ga", 0.4079, 0.3198, 0.7701], ["O", 0.6271, 0.3649, 0.9105], ["O", 0.9844, 0.5071, 0.9035], ["O", 0.8126, 0.6522, 0.6482], ["Dy", 0.345, 0.6324, 0.7469], ["O", 0.0214, 0.8713, 0.7483], ["O", 0.9549, 0.035, 0.8332], ["O", 0.0468, 0.6352, 0.8448], ["Dy", 0.2618, 0.9897, 0.7324], ["Dy", 0.6602, 0.2904, 0.8024], ["O", 0.7651, 0.1794, 0.8421], ["O", 0.1632, 0.1104, 0.7048], ["Ga", 0.6813, 0.0452, 0.7412], ["Ga", 0.3674, 0.1215, 0.848], ["O", 0.979, 0.2229, 0.7841], ["Dy", 0.0892, 0.2077, 0.7403], ["Dy", 0.8056, 0.0261, 0.9256], ["O", 0.6673, 0.8314, 0.6494], ["O", 0.76, 0.6927, 0.8479], ["Dy", 0.1711, 0.6552, 0.9313], ["Ga", 0.1956, 0.804, 0.861], ["Dy", 0.501, 0.6725, 0.9364], ["Ga", 0.174, 0.1627, 0.666], ["Ga", 0.8792, 0.6225, 0.8316], ["Ga", 0.1841, 0.1846, 0.948], ["Dy", 0.5827, 0.4732, 0.8699], ["Dy", 0.1939, 0.4954, 0.6775], ["Dy", 0.452, 0.901, 0.7973], ["O", 0.8395, 0.9977, 0.7389], ["Ga", 0.4509, 0.7361, 0.8677], ["O", 0.1599, 0.8326, 0.6487], ["Dy", 0.4726, 0.1368, 0.9282], ["O", 0.4864, 0.8874, 0.7464], ["O", 0.497, 0.0058, 0.6464], ["O", 0.6748, 0.8477, 0.9617], ["O", 0.689, 0.888, 0.8179], ["O", 0.1524, 0.8233, 0.9615], ["O", 0.3443, 0.2793, 0.8556], ["O", 0.3378, 0.1722, 0.9644], ["O", 0.4246, 0.6637, 0.7927], ["O", 0.5628, 0.4146, 0.6985], ["O", 0.1805, 0.9596, 0.8451], ["Dy", 0.4309, 0.8799, 0.6845], ["O", 0.6646, 0.3376, 0.9638], ["O", 0.6616, 0.315, 0.6504], ["O", 0.2398, 0.1362, 0.7692], ["O", 0.3286, 0.6747, 0.6478], ["O", 0.8368, 0.164, 0.6482], ["O", 0.1923, 0.1086, 0.9126], ["O", 0.8669, 0.5444, 0.7183], ["O", 0.7943, 0.2508, 0.7351], ["O", 0.4811, 0.4854, 0.6458], ["O", 0.4355, 0.0915, 0.7003], ["O", 0.1747, 0.3345, 0.9632], ["Ga", 0.66, 0.503, 0.9404], ["O", 0.6687, 0.0339, 0.6981], ["Dy", 0.024, 0.8661, 0.9254], ["Ga", 0.7964, 0.8813, 0.8562], ["O", 0.1778, 0.3247, 0.6477], ["O", 0.1265, 0.3644, 0.8478], ["O", 0.1902, 0.7742, 0.7118], ["O", 0.492, 0.0048, 0.9623], ["O", 0.0212, 0.2774, 0.6988], ["Dy", 0.9878, 0.714, 0.6802], ["Dy", 0.8403, 0.3399, 0.9328], ["Dy", 0.0235, 0.6589, 0.7582], ["O", 0.7451, 0.434, 0.8434], ["O", 0.8274, 0.6589, 0.96], ["O", 0.2271, 0.847, 0.7791], ["O", 0.4741, 0.5955, 0.8496], ["O", 0.1689, 0.8193, 0.9007], ["O", 0.003, 0.499, 0.964], ["Dy", 0.8384, 0.9998, 0.6798], ["O", 0.6305, 0.6109, 0.9096], ["Ga", 0.8253, 0.0883, 0.8103], ["O", 0.4663, 0.0875, 0.8775], ["Ga", 0.6799, 0.4729, 0.7321], ["Ga", 0.8379, 0.8229, 0.7371], ["Ga", 0.6331, 0.0756, 0.8725], ["O", 0.882, 0.4574, 0.7866], ["O", 0.1072, 0.5013, 0.7479], ["O", 0.3288, 0.6592, 0.9647], ["O", 0.0073, 0.0133, 0.9617]]}, "definitions": "The barrier for holes is the channel's valence edge less the insulator's, and that for electrons is the insulator's conduction edge less the channel's. By our own rule, the glass's valence edge passes over one filled level for every 20 anions, which in oxides usually puts it 0.2 to 0.7 eV under the highest, and with nitrogen can put it further. Its conduction edge passes over up to as many empty levels that are spread over fewer than ten atoms.", "run_times": ["r²SCAN and HSE06 on the channel's crystal in our DFT code (8 atoms): 8 s on 16 vCPUs (Intel Xeon).", "melt, quench and vibrations of the glass with PET-MAD, 6 runs (105 atoms): 1,174 to 2,427 s each on 4 vCPUs (AMD EPYC, Intel Xeon).", "r²SCAN relaxation of the glass in our DFT code, 6 runs (105 atoms): 135 to 325 s each on 16 vCPUs (AMD EPYC, Intel Xeon).", "levels of the glass in our DFT code, once with HSE06 and twice with dielectric-dependent PBE0, 6 runs (105 atoms): 336 to 485 s each on 16 vCPUs (AMD EPYC, Intel Xeon).", "melt and quench of the insulator on the channel with PET-MAD, 10 runs (280 atoms): 1,109 to 2,265 s each on 16 vCPUs (AMD EPYC).", "r²SCAN relaxation of the stack in our DFT code, 10 runs (376 atoms): 251 to 474 s each on 16 vCPUs (AMD EPYC, Intel Xeon)."]}